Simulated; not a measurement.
{"formula": "CaMgAuAl", "space_group": "Amm2", "property": "relaxed structure and formation energy", "method": {"name": "r²SCAN", "program": "our DFT code", "known_error": "On alloys and other crystals with few anions or none in our tests, it missed measured formation enthalpies by 0.05 eV per atom and volumes by 1.5% on average. Its competing phases and elements may have used any of our builds. Put on one zero, their energies agreed within 0.13 meV per atom in nine of ten, but about one magnetic run in fifty ended in another state."}, "notes": ["A learned potential took the relaxation's first steps, and DFT finished it. No distortion of lower symmetry was looked for, except any that an order of spins or orbitals brings, so the crystal may be unstable against one.", "The values with spin–orbit coupling rest on a further run, with no atom moved. All the others leave it out. In our tests on six compounds, our DFT code and VASP differed by 0.01 eV per atom on average in the coupling's effect on the formation energy.", "The hull is built from a list of measured and predicted phases of these elements, in the same method. Most of those were relaxed by a learned potential and then loosely by DFT, which in a few left the potential's cell as it was.", "In our tests the cohesive energies of 22 transition metals missed by 0.4 eV per atom on average, and a compound carries its elements' errors in proportion.", "The states at the Fermi level are averaged over about 0.1 eV.", "A label such as Ca1 counts that element's sites, in the structure's order.", "The formation energy is relative to fcc Ca, hcp Mg, fcc Au and fcc Al.", "Our list of phases has no other structure of this formula, so none was compared."], "structure": {"cell": {"a": 7.6, "b": 4.384, "c": 10.504}, "sites": [["Ca", "2a", 0, 0, 0], ["Ca", "2b", 0.5, 0, 0.1255], ["Mg", "4c", 0.1993, 0, 0.7139], ["Au", "2a", 0, 0, 0.2903], ["Au", "2b", 0.5, 0, 0.8504], ["Al", "4c", 0.3114, 0, 0.4088]], "relaxed_in": "r²SCAN", "before_relaxation": {"source": "a calculated one from the Open Quantum Materials Database", "space_group": "Amm2", "cell": {"a": 7.62, "b": 4.425, "c": 10.486}, "sites": [["Ca", "2a", 0, 0, 0], ["Ca", "2b", 0.5, 0, 0.1296], ["Mg", "4c", 0.1992, 0, 0.7118], ["Au", "2a", 0, 0, 0.2917], ["Au", "2b", 0.5, 0, 0.8522], ["Al", "4c", 0.3108, 0, 0.4143]]}}, "values": {"formation_energy_eV_per_atom": -0.571, "energy_above_hull_meV_per_atom": 15, "cohesive_energy_eV_per_atom": 3.27, "band_gap_eV": 0.0, "states_at_fermi_level_per_eV_per_atom": 0.35, "unenhanced_sommerfeld_coefficient_mJ_per_K2_per_mol_of_atoms": 0.82, "density_g_per_cm3": 5.47, "volume_Å3_per_atom": 21.87, "magnetic_order": "none", "formation_energy_with_spin_orbit_eV_per_atom": -0.594, "band_gap_with_spin_orbit_eV": 0.0, "states_at_fermi_level_with_spin_orbit_per_eV_per_atom": 0.35, "dimensions_of_bonding": 3, "is_polar": true, "nearest_neighbours_Å": {"Au–Al": 2.67, "Mg–Au": 2.7, "Ca–Au": 2.89}, "neighbours": {"Ca1": "3 Au (1 at 3.05 and 2 at 3.11 Å), 4 Al at 3.37 Å and 6 Mg (2 at 3.37 and 4 at 3.49 Å)", "Ca2": "3 Au (1 at 2.89 and 2 at 3.22 Å), 4 Mg at 3.30 Å and 6 Al (2 at 3.30 and 4 at 3.47 Å)", "Mg": "3 Au (1 at 2.70 and 2 at 2.78 Å), 1 Mg at 3.03 Å, 3 Al (2 at 3.12 and 1 at 3.32 Å) and 5 Ca (2 at 3.30, 1 at 3.37 and 2 at 3.49 Å)", "Au1": "2 Al at 2.67 Å, 4 Mg at 2.78 Å and 3 Ca (1 at 3.05 and 2 at 3.11 Å)", "Au2": "4 Al at 2.69 Å, 2 Mg at 2.70 Å and 3 Ca (1 at 2.89 and 2 at 3.22 Å)", "Al": "3 Au (1 at 2.67 and 2 at 2.69 Å), 1 Al at 2.87 Å, 3 Mg (2 at 3.12 and 1 at 3.32 Å) and 5 Ca (1 at 3.30, 2 at 3.37 and 2 at 3.47 Å)"}, "lowest_mixture_of_other_formulas": [{"formula": "CaAuAl", "space_group": "Pnma", "share_of_atoms": 0.375, "formation_energy_eV_per_atom": -0.752, "structure_is_from": "the Materials Project"}, {"formula": "Mg3Au", "space_group": "P6_3cm", "share_of_atoms": 0.25, "formation_energy_eV_per_atom": -0.434, "structure_is_from": "the Materials Project"}, {"formula": "CaAl2", "space_group": "Fd-3m", "share_of_atoms": 0.188, "formation_energy_eV_per_atom": -0.363, "structure_is_from": "the Materials Project"}, {"formula": "CaMgAu", "space_group": "Pnma", "share_of_atoms": 0.188, "formation_energy_eV_per_atom": -0.685, "structure_is_from": "OQMD"}], "energy_above_that_mixture_meV_per_atom": 15}, "notes_on_the_results": {"notes": ["No moments survive from a start with parallel spins."]}, "run_times": {"relaxation_and_ground_state": ["The learned potential PET-MAD, first guess at the structure, which DFT may not use (8 atoms): 12 s on 4 vCPUs (AMD EPYC).", "Our DFT code, r²SCAN single point, 4 runs (8 atoms): from 13 s (240 k-points, light settings) to 27 s (540 k-points) on 4 vCPUs, summing to 91 s.", "Our DFT code, r²SCAN relaxation (8 atoms, 240 k-points, 4 steps): 6 s on 16 vCPUs (AMD EPYC).", "Our DFT code, r²SCAN single point with band energies (8 atoms, 300 k-points, bands at 244 k-points): 10 s on 16 vCPUs (AMD EPYC).", "Our DFT code, r²SCAN single point with density of states (8 atoms, 108 k-points, 864-point k-mesh for the density of states): 30 s on 4 vCPUs (AMD EPYC).", "Our DFT code, r²SCAN+SOC single point with density of states (8 atoms, 108 k-points, 864-point k-mesh for the density of states): 37 s on 16 vCPUs (AMD EPYC).", "Together these used 23 vCPU-minutes."]}}